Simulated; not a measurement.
{"formula": "NiGaO3", "space_group": "P-1", "property": "magnetic ground state among collinear orders", "method": {"name": "r²SCAN+U (U = 2.4 eV on Ni)", "program": "dft", "known_error": "On oxides and halides with a U in our tests, it told rightly whether a magnet has a net moment or is an antiferromagnet in 158 of 184, missed measured ordered moments by 0.3 μB on average, and gave an order to 10 of 11 that really have none. Its competing phases and elements may have used one too. Put on one zero, their energies agreed within 0.13 meV per atom in nine of ten, but about one magnetic run in fifty ended in another state."}, "notes": ["The moments are spins alone, and a site's is that within a sphere whose radius is about 0.4 of its atom's shortest bond.", "A label such as O1 counts that element's sites, in the structure's order.", "In our tests on oxides, the gap in r²SCAN with a U missed measured ones by 0.5 eV on average, and was about as often too wide as too narrow."], "caution": "Some of these results are doubtful; see the notes after them.", "structure": {"cell": {"a": 4.871, "b": 4.927, "c": 5.187, "alpha": 62.45, "beta": 89.3, "gamma": 62.32}, "sites": [["Ni", "2i", 0.1546, 0.1928, 0.4626], ["Ga", "2i", 0.3578, 0.7831, 0.0734], ["O", "2i", 0.049, 0.0075, 0.2537], ["O", "2i", 0.2529, 0.2919, 0.7481], ["O", "2i", 0.4294, 0.3167, 0.2421]], "relaxed_in": "r²SCAN+U (U = 2.4 eV on Ni)", "starting_structure": "a calculated one from the Alexandria database"}, "values": {"magnetic_order": "antiferromagnetic", "kind_of_order_is_decided_in_this_method": true, "net_moment_μB_per_formula_unit": 0.0, "site_moments_μB": {"Ni": [1.03, -1.03], "O1": [0.06, -0.06], "O2": [0.13, -0.13], "O3": [0.12, -0.12]}, "list_of_orders": [{"order": "the ground state's order (spins opposed in none of the Ni–Ni pairs at 2.83 Å, all at 2.91 Å, all at 4.12 Å and all at 4.87 Å)", "energy_meV_per_magnetic_atom": -2.5}, {"order": "spins opposed in none of the Ni–Ni pairs at 2.83 Å, half at 2.91 Å, none at 4.12 Å and none at 4.87 Å", "energy_meV_per_magnetic_atom": -0.2}, {"order": "parallel spins", "energy_meV_per_magnetic_atom": 0}, {"order": "spins opposed in all of the Ni–Ni pairs at 2.83 Å, all at 2.91 Å, all at 4.12 Å and none at 4.87 Å", "energy_meV_per_magnetic_atom": 0.4}]}, "ground_state": {"method": "r²SCAN+U", "program": "dft", "energy_above_hull_meV_per_atom": 113}, "notes_on_the_results": {"notes": ["By their coarse meshes of k-points, the list's energies can be several meV off.", "Spins are parallel out to 2.83 Å, and opposed in all of the Ni–Ni pairs at 2.91 Å and in all at 4.12 Å. The spins form alternating (1 −1 0) layers, 2.3 Å apart.", "This is the lowest state found from 18 collinear starts. The list's distances and energies, per Ni, are from rougher runs with fewer k-points, on the structure relaxed from parallel spins. With the two compared states relaxed and with the full k-points, this state lies 2.7 meV per Ni below parallel spins. The list leaves out further states, from +1.7 up.", "The electrons with a U may settle in several states, and this is the lowest that a search found in this cell."]}}